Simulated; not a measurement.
{"material": "amorphous SiO₂/largely crystalline HfO₂ with an oxide layer of 75% Al and 25% Ba", "family": "dipole layers between amorphous silica and largely crystalline hafnia", "design": {"dopant": "Ba", "codopant": "Al", "share": 75}, "added_cations_1e14_per_cm2": {"Al": 5.44, "Ba": 1.81}, "method": "Learned potentials made this structure. NEP89 quenched the two films, and PET-MAD relaxed them, and then, with every mass set to 25 u, melted the middle of the stack at 5000 K, held it at 3200 K for 4.5 ps, cooled it to 1400 K in 9 ps and then to 100 K, and relaxed it. r²SCAN at 500 eV (PAW, Γ point, dipole correction) then relaxed it for up to 12 steps, towards 0.12 eV/Å. Atoms tagged 0 stayed where the potentials put them, and those tagged 2 moved as one body. The undoped stacks' and crystalline oxides' values were calculated beforehand in the DFT code, with the same PAW files. A threshold shift is the vacuum step of a blank, which is the same stack with a layer of HfO₂, less this stack's.", "check_against_measurements": "This method missed its check: for six elements, differences between mean shifts were 0.32 V off, where 0.25 was allowed and predicting no change gives 0.44. That supports a large change's direction, and not its size. The other quantities are unchecked. Measured with Al alone, in other stacks: +40 mV for each 10¹⁴/cm² (Suarez-Segovia et al., IEEE Electron Device Letters), and +0.12 V for 0.56 nm of its oxide (Zheng et al., IEEE Transactions on Electron Devices, 2022). No measured shift was compared for Ba.", "limits": "There is no silicon channel, gate metal or fixed charge, and the layer was put at the interface by hand. The potentials have no explicit long-range electrostatics. PET-MAD's energies favour large dipoles more than r²SCAN's do, so it probably exaggerates differences between layers. The slab's free faces can set its gap. The melt's height is fixed by an assumed volume for each oxide, which the added thickness mostly repeats.", "note": "This is one small glass. Its step scatters from glass to glass by 0.6 to 1.2 V, depending on the layer, so only the mean of many is a prediction. A state's shares are as the DFT code divides it among the atoms, and another division would give other shares.", "zero_of_the_shifts": "The blank only adds HfO₂ to HfO₂, which should shift nothing, yet its vacuum step lies 0.26 ± 0.05 V from that of the stack with no layer, for an unknown cause. So the zero of these shifts is unsure by about that much, and those from the blank were mostly more negative than the measured ones.", "threshold_shift_of_all_cells_V": {"mean": -0.43, "standard_error": 0.08, "cells": 127, "mean_from_the_stack_with_no_layer": -0.165}, "r2SCAN": {"vacuum_step_hafnia_less_silica_eV": -1.319, "slab_gap_eV": 4.243, "highest_filled_state_shares": {"O": 0.95, "Si": 0.03, "Hf": 0.0, "Al": 0.01, "Ba": 0.02}, "lowest_empty_state_shares": {"O": 0.4, "Si": 0.0, "Hf": 0.59, "Al": 0.0, "Ba": 0.0}, "threshold_shift_V": -0.289, "largest_force_left_eV_per_angstrom": 0.099, "dopants": {"Al": {"effective_coordination_number": 4.03, "oxygen_bond_angstrom": 1.789, "share_of_its_oxygens_on_Si": 0.39, "share_of_its_oxygens_on_Hf": 0.5}, "Ba": {"effective_coordination_number": 6.0, "oxygen_bond_angstrom": 2.727, "share_of_its_oxygens_on_Si": 0.64, "share_of_its_oxygens_on_Hf": 0.27}}, "Si_O_Si_bridges": 43, "oxygens_on_one_Si": 10, "O_O_bonds": 0}, "structure_from_the_learned_potentials": {"cell_angstrom": [10.5, 10.5, 29.0], "elements": "O O O Si O Si O Si O O O Si Si O Si O Si O O Si O O O Si Si O O O Si Si O Si O Si O Si O Si O Si O O Si O Si O O O O Si O O O O O O O O O O Si O Si O Si O O O O O Si O Hf Hf O Hf O O O O O O Hf O Hf Hf O Hf O Hf O O O O O Hf Hf Hf O O Hf O Hf O O O O Hf Hf O O O Hf O O O Hf O O Hf O O O Hf O O O O O O Hf O Hf O O O Hf O O Hf O O Hf O O O Al O O Al Al Al O O O O Ba O Al Ba O O Al", "tags": "1110100110100011111010010000001110010101011001001011010100111100100011102221121221221211112211121112121211212121221211222122212121112122121212211111111111111111111", "positions_angstrom": [[2.354, 5.521, 9.884], [0.617, 1.796, 14.469], [4.279, 0.823, 9.97], [3.048, 6.274, 8.642], [5.865, 5.954, 10.157], [3.704, 4.766, 6.176], [3.866, 1.414, 7.687], [4.841, 8.105, 13.372], [1.148, 9.525, 13.174], [5.513, 8.206, 5.562], [7.844, 7.045, 11.398], [8.765, 9.824, 6.494], [5.03, 0.634, 8.504], [2.208, 0.648, 5.738], [2.324, 9.523, 12.01], [6.131, 8.725, 12.644], [5.655, 7.25, 9.191], [8.007, 9.785, 11.397], [8.514, 1.535, 10.007], [8.962, 6.721, 6.686], [5.288, 4.22, 14.706], [8.94, 5.704, 7.965], [10.147, 10.12, 5.65], [6.232, 5.294, 13.969], [7.987, 1.631, 8.481], [7.657, 6.452, 5.715], [0.04, 3.918, 9.122], [5.44, 9.821, 7.612], [5.764, 9.775, 6.005], [8.961, 4.293, 8.762], [3.525, 8.533, 12.464], [7.088, 8.496, 11.366], [1.606, 0.983, 9.504], [3.611, 1.467, 6.086], [2.461, 5.691, 5.573], [7.191, 5.558, 11.066], [8.666, 0.412, 7.684], [0.85, 5.188, 13.11], [1.766, 6.825, 7.82], [1.03, 9.99, 9.361], [6.324, 6.992, 7.759], [8.11, 4.587, 10.132], [2.808, 1.46, 10.447], [6.371, 1.542, 8.554], [6.106, 6.777, 6.154], [9.875, 0.896, 12.149], [8.414, 3.063, 7.832], [5.112, 5.533, 5.75], [1.886, 9.113, 10.478], [1.471, 6.856, 6.211], [6.228, 8.54, 9.977], [10.021, 9.892, 9.878], [4.819, 0.511, 5.41], [5.121, 6.512, 13.546], [8.879, 8.308, 7.09], [6.792, 4.852, 12.462], [3.632, 4.993, 7.797], [3.628, 3.132, 5.764], [2.247, 4.53, 13.587], [0.586, 4.898, 11.522], [9.128, 0.312, 10.88], [7.377, 0.445, 16.288], [1.202, 9.896, 6.156], [1.726, 8.403, 5.677], [10.287, 3.179, 14.871], [1.096, 9.805, 7.761], [4.09, 7.516, 8.84], [7.354, 10.024, 5.678], [0.795, 6.747, 13.628], [2.402, 3.044, 10.577], [1.305, 4.298, 10.217], [10.402, 6.494, 5.944], [4.108, 9.42, 23.156], [9.365, 9.416, 23.168], [5.255, 0.668, 23.59], [3.039, 9.281, 19.414], [9.441, 2.15, 17.769], [0.329, 2.416, 21.772], [1.437, 9.451, 18.083], [5.58, 5.919, 21.771], [5.251, 4.17, 23.586], [3.982, 8.698, 17.562], [4.104, 5.917, 23.156], [8.111, 2.416, 21.585], [5.438, 0.794, 17.592], [1.446, 0.668, 22.054], [6.927, 4.111, 19.906], [0.337, 7.703, 17.89], [4.58, 8.617, 14.852], [8.317, 5.886, 19.407], [0.332, 9.417, 21.773], [8.106, 5.919, 21.585], [1.737, 0.646, 19.971], [1.697, 4.212, 19.81], [4.297, 7.618, 19.753], [1.441, 7.666, 22.05], [5.548, 4.221, 18.335], [3.05, 2.392, 19.411], [6.997, 7.639, 19.885], [2.815, 0.672, 23.529], [0.346, 0.658, 18.439], [0.008, 7.662, 23.584], [2.993, 5.938, 19.449], [5.25, 7.668, 23.587], [4.348, 5.843, 17.82], [6.977, 0.797, 19.928], [8.069, 0.668, 23.547], [5.685, 7.629, 18.203], [4.105, 2.417, 23.158], [4.203, 4.183, 19.799], [2.854, 5.914, 21.567], [9.39, 9.698, 17.693], [1.442, 4.166, 22.051], [2.86, 9.428, 21.568], [7.492, 8.014, 16.557], [5.586, 9.42, 21.777], [8.234, 2.386, 19.521], [10.013, 7.47, 15.981], [2.811, 4.169, 23.524], [9.363, 2.413, 23.168], [0.326, 5.914, 21.768], [9.447, 7.669, 19.333], [8.066, 7.668, 23.542], [6.696, 4.168, 22.067], [0.008, 4.164, 23.586], [4.367, 2.652, 17.785], [2.858, 2.415, 21.567], [9.456, 4.122, 19.57], [2.812, 7.67, 23.519], [9.474, 0.64, 19.855], [8.102, 9.494, 19.45], [1.516, 5.974, 17.887], [9.36, 5.914, 23.167], [4.135, 0.55, 19.175], [8.065, 4.167, 23.541], [8.115, 9.425, 21.586], [0.386, 4.171, 18.065], [0.012, 0.665, 23.588], [1.712, 7.628, 19.865], [6.7, 0.669, 22.071], [6.846, 5.859, 17.98], [5.585, 2.418, 21.778], [6.695, 7.669, 22.068], [1.508, 2.335, 18.093], [4.133, 0.474, 16.142], [1.927, 8.556, 15.62], [8.436, 9.482, 16.145], [6.896, 2.568, 17.74], [9.347, 5.692, 17.574], [10.468, 0.365, 13.667], [8.404, 6.522, 16.18], [8.124, 2.004, 16.542], [10.128, 4.328, 13.755], [0.591, 3.88, 16.107], [7.467, 5.799, 14.9], [2.724, 0.665, 11.925], [3.484, 2.429, 14.163], [8.762, 2.753, 15.182], [3.474, 9.326, 15.985], [3.062, 6.018, 15.41], [6.379, 9.553, 18.316], [9.654, 9.678, 14.759], [0.503, 8.24, 14.593]]}, "structure_after_r2SCAN": {"cell_angstrom": [10.5, 10.5, 29.0], "elements": "O O O Si O Si O Si O O O Si Si O Si O Si O O Si O O O Si Si O O O Si Si O Si O Si O Si O Si O Si O O Si O Si O O O O Si O O O O O O O O O O Si O Si O Si O O O O O Si O Hf Hf O Hf O O O O O O Hf O Hf Hf O Hf O Hf O O O O O Hf Hf Hf O O Hf O Hf O O O O Hf Hf O O O Hf O O O Hf O O Hf O O O Hf O O O O O O Hf O Hf O O O Hf O O Hf O O Hf O O O Al O O Al Al Al O O O O Ba O Al Ba O O Al", "tags": "1110100110100011111010010000001110010101011001001011010100111100100011102221121221221211112211121112121211212121221211222122212121112122121212211111111111111111111", "positions_angstrom": [[2.37, 5.501, 9.879], [0.564, 1.686, 14.396], [4.258, 0.799, 9.96], [3.048, 6.274, 8.642], [5.844, 5.914, 10.119], [3.704, 4.766, 6.176], [3.866, 1.414, 7.687], [4.798, 7.986, 13.298], [1.107, 9.438, 13.091], [5.513, 8.206, 5.562], [7.79, 6.963, 11.444], [8.765, 9.824, 6.494], [5.03, 0.634, 8.504], [2.208, 0.648, 5.738], [2.301, 9.471, 11.955], [6.11, 8.667, 12.669], [5.65, 7.233, 9.188], [8.021, 9.712, 11.435], [8.485, 1.486, 10.008], [8.962, 6.721, 6.686], [5.182, 4.145, 14.646], [8.94, 5.704, 7.965], [10.147, 10.12, 5.65], [6.131, 5.174, 13.852], [7.987, 1.631, 8.481], [7.657, 6.452, 5.715], [0.04, 3.918, 9.122], [5.44, 9.821, 7.612], [5.764, 9.775, 6.005], [8.961, 4.293, 8.762], [3.51, 8.489, 12.397], [7.08, 8.437, 11.394], [1.562, 0.961, 9.52], [3.611, 1.467, 6.086], [2.461, 5.691, 5.573], [7.146, 5.49, 11.04], [8.666, 0.412, 7.684], [0.752, 5.093, 13.018], [1.766, 6.825, 7.82], [1.001, 9.965, 9.349], [6.324, 6.992, 7.759], [8.099, 4.556, 10.117], [2.785, 1.433, 10.433], [6.371, 1.542, 8.554], [6.106, 6.777, 6.154], [9.888, 0.867, 12.082], [8.414, 3.063, 7.832], [5.112, 5.533, 5.75], [1.878, 9.069, 10.424], [1.471, 6.856, 6.211], [6.234, 8.501, 9.997], [9.991, 9.833, 9.849], [4.819, 0.511, 5.41], [5.048, 6.385, 13.348], [8.879, 8.308, 7.09], [6.709, 4.695, 12.373], [3.632, 4.993, 7.797], [3.628, 3.132, 5.764], [2.129, 4.41, 13.501], [0.534, 4.904, 11.427], [9.105, 0.253, 10.853], [7.228, 0.326, 16.09], [1.202, 9.896, 6.156], [1.726, 8.403, 5.677], [10.175, 3.056, 14.706], [1.096, 9.805, 7.761], [4.09, 7.516, 8.84], [7.354, 10.024, 5.678], [0.688, 6.642, 13.529], [2.388, 3.019, 10.558], [1.31, 4.281, 10.18], [10.402, 6.494, 5.944], [3.972, 9.3, 22.939], [9.229, 9.295, 22.951], [5.119, 0.547, 23.373], [2.903, 9.176, 19.221], [9.288, 2.025, 17.561], [0.192, 2.295, 21.554], [1.293, 9.358, 17.9], [5.444, 5.799, 21.554], [5.115, 4.05, 23.368], [3.82, 8.572, 17.414], [3.968, 5.796, 22.938], [7.975, 2.295, 21.368], [5.328, 0.677, 17.401], [1.31, 0.547, 21.836], [6.778, 3.99, 19.685], [0.226, 7.602, 17.715], [4.482, 8.361, 14.812], [8.17, 5.767, 19.206], [0.195, 9.297, 21.556], [7.97, 5.799, 21.367], [1.606, 0.542, 19.761], [1.563, 4.096, 19.61], [4.166, 7.497, 19.576], [1.304, 7.546, 21.832], [5.406, 4.104, 18.101], [2.916, 2.273, 19.194], [6.863, 7.516, 19.676], [2.678, 0.552, 23.312], [0.202, 0.555, 18.246], [-0.128, 7.541, 23.366], [2.87, 5.827, 19.244], [5.114, 7.547, 23.37], [4.215, 5.739, 17.621], [6.829, 0.691, 19.698], [7.933, 0.547, 23.33], [5.548, 7.512, 18.01], [3.969, 2.296, 22.941], [4.068, 4.06, 19.568], [2.718, 5.793, 21.349], [9.245, 9.603, 17.503], [1.306, 4.045, 21.834], [2.723, 9.308, 21.351], [7.378, 7.911, 16.398], [5.45, 9.3, 21.559], [8.092, 2.275, 19.307], [9.887, 7.358, 15.822], [2.675, 4.048, 23.307], [9.226, 2.293, 22.951], [0.19, 5.794, 21.551], [9.306, 7.557, 19.128], [7.929, 7.548, 23.324], [6.56, 4.048, 21.85], [-0.128, 4.044, 23.368], [4.223, 2.524, 17.557], [2.722, 2.295, 21.35], [9.316, 3.997, 19.382], [2.676, 7.549, 23.302], [9.336, 0.532, 19.666], [7.967, 9.376, 19.235], [1.391, 5.863, 17.696], [9.224, 5.793, 22.95], [4.003, 0.438, 18.974], [7.928, 4.046, 23.324], [7.978, 9.305, 21.368], [0.25, 4.076, 17.889], [-0.124, 0.544, 23.371], [1.57, 7.514, 19.648], [6.564, 0.548, 21.853], [6.712, 5.745, 17.776], [5.449, 2.297, 21.56], [6.559, 7.548, 21.851], [1.367, 2.226, 17.888], [4.026, 0.316, 15.95], [1.797, 8.429, 15.498], [8.302, 9.375, 15.962], [6.758, 2.461, 17.514], [9.215, 5.57, 17.398], [10.424, 0.264, 13.582], [8.288, 6.425, 16.028], [7.982, 1.884, 16.331], [10.017, 4.184, 13.571], [0.43, 3.797, 15.941], [7.369, 5.698, 14.753], [2.694, 0.611, 11.899], [3.375, 2.323, 14.138], [8.652, 2.586, 14.962], [3.344, 9.183, 15.838], [2.963, 5.924, 15.266], [6.228, 9.431, 18.128], [9.562, 9.575, 14.614], [0.387, 8.13, 14.461]]}, "run_times": ["melt and quench of 2 cells with the learned potential PET-MAD, 64 runs (163 atoms): 2,420 to 5,878 s each on 4 vCPUs (AMD EPYC, Intel Xeon).", "r²SCAN relaxation, 127 runs (163 atoms): 106 to 1,000 s each on 16 vCPUs (AMD EPYC, Intel Xeon).", "HSE06 single point, 4 runs (163 atoms): 404 to 1,352 s each on 16 vCPUs (AMD EPYC, Intel Xeon)."]}